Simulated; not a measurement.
{"formula": "HfZn2", "space_group": "Fd-3m", "property": "sound speeds, the Debye temperature, and rough estimates of the thermal conductivity", "method": {"name": "Christoffel's equation for sound, starting from the crystal as relaxed in PBEsol", "program": "dft", "run_in": "PBEsol", "by_quantity": ["Debye temperature, longitudinal speed of sound, transverse speed of sound: PBEsol, from the elastic constants"], "in_general": "The elastic constants, from strained cells in the ground state's own method, give the speeds and the Debye temperature. Cahill's model gives the conductivity of a glass, and Slack's formula a rough one for the crystal, with no scattering calculated and the anharmonicity guessed from Poisson's ratio. In our test on 51 measured crystals, with r²SCAN's elastic constants, Slack's was typically off by a factor of 2.6, either way. The ground state's own program gives the stresses. Our own scripts fit the elastic constants to them, and apply the published formulas."}, "values": {"longitudinal_sound_speed_of_a_polycrystal_in_km/s": 4.43, "shear_sound_speed_of_a_polycrystal_in_km/s": 2.46, "Debye_mean_of_the_sound_speeds_in_km/s": 2.74, "highest_sound_speed_in_any_direction_in_km/s": 4.45, "lowest_sound_speed_in_any_direction_in_km/s": 2.42, "acoustic_impedance_of_a_polycrystal_in_MRayl": 48.1, "Debye_temperature_from_the_elastic_constants_in_K": 325, "least_lattice_thermal_conductivity_at_300_K_by_Cahill's_model_in_W/(m_K)": 0.76, "lattice_thermal_conductivity_at_300_K_by_Slack's_formula_in_W/(m_K)": null}, "structure": {"origin_choice": 2, "cell": {"a": 7.233}, "sites": [["Hf", "8a", 0.125, 0.125, 0.125], ["Zn", "16d", 0.5, 0.5, 0.5]], "relaxed_in": "PBEsol", "starting_structure": "a measured one from the Crystallography Open Database"}, "notes_on_the_results": {"notes": ["Sound, from the elastic constants by the DFT code's PBEsol: in a polycrystal 4.43 km/s lengthwise and 2.46 in shear, from a bulk modulus of 125 GPa, a shear modulus of 65.7 GPa and a density of 10.86 g/cm³. Its acoustic impedance is 48.1 MRayl.", "The three waves' speeds in km/s are 4.40, 2.48 and 2.48 along a. Over all directions they range from 2.42 to 4.45.", "Debye temperature: 325 K, from a mean speed of 2.74 km/s, which is over the single crystal's directions and weights the slowest waves most.", "Cahill's model gives 0.76 W/(m K) at 300 K for the conductivity that its lattice would have as a glass, which is roughly the least that it could have.", "In PBEsol it is a metal, whose electrons carry and scatter heat, so Slack's estimate is left out."]}, "run_times": {"this_calculation": ["PBEsol relaxation in a fixed cell for the elastic constants, 3 runs (6 atoms, 13×13×13 k-mesh, spin-polarised): from 6 s (1 step) to 49 s (3 steps) on 16 vCPUs (AMD EPYC), summing to 87 s."]}}